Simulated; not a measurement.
{"stack_from_the_bottom_up": "Cu(111) | 3 atomic planes of Ta-terminated rock-salt TaN(111) | Ru(0001)", "subject": "The electrical resistance and the adhesion of a thin crystalline layer between two conductors, as at the floor of a via in a chip's wiring.", "series": ["Cu(111) | 3 atomic planes of Ta-terminated rock-salt TaN(111) | another conductor (what changes is that conductor, and with it the match of the lattices)", "Ru(0001) | 3 atomic planes of Ta-terminated rock-salt TaN(111) | another conductor (what changes is that conductor, and with it the match of the lattices)"], "method": {"structure": "Plane-wave PAW r²SCAN in our DFT code, at 0 K, with a smooth cutoff centred on 510 eV and no spin–orbit coupling. The slab has 152 atoms and 74 Å², with vacuum beyond it and a dipole correction. Its crystals share one plane lattice, at which each bulk was relaxed along the normal. Each lead's outer planes keep that bulk's spacing, and the upper ones move as one block. The rest was relaxed with 12 k-points in the plane and 0.2 eV of Gaussian smearing, without spin.", "search": "The learned potentials PET-MAD-XS and PET-MAD proposed forms, in 450 relaxations and short anneals. Those varied each crystal's translation and twin, and the number of each lead's atoms at its face (by whole formula units), which come from or go to its bulk. 2 of 2 independent searches ended within 0.01 J/m² of PET-MAD's lowest. r²SCAN relaxed 6 forms, and the lowest that kept both leads' crystals whole is given. The faces, their terminations and orientation, and the repeat were chosen, and not searched. The interfaces were kept sharp, so mixing and reaction weren't tried. A separate search, which let N move, follows the structure.", "resistance": "Landauer transmission at zero bias between two semi-infinite perfect crystals, from plane-wave PAW DFT in our DFT code, in r²SCAN, PBEsol and LAK (the meta-GGA of Lebeda, Aschebrock and Kümmel), all on one structure. The junction's potential comes from a slab of 289 atoms, with about 15 Å or more of each crystal, k-points that span 38 Å or more, a Gaussian smearing of 0.1 eV and no search for lower electronic states. Each crystal's potential comes from a bulk run of its own. The plane waves fade out smoothly around 510 eV in r²SCAN, 480 eV in PBEsol and 570 eV in LAK. The conductance per area, G, is averaged over the electrons' energies at 300 K, with the atoms at rest, and is summed over 74 inequivalent k-points in r²SCAN, on a fixed mesh of 12×12. With G₁ and G₂ the perfect crystals' ballistic conductances, the specific resistance is 1/G − (1/G₁ + 1/G₂)/2, a formula that takes the arriving electrons' directions to be randomised. 1 fΩ m² is 10⁻¹⁵ Ω m².", "adhesion": "The work of adhesion parts two materials. A bare lead is left with a perfect, pure face, for which any atoms come from or go to its bulk, and a film stays on its other side. Each half keeps the stack's plane lattice, and was shaken and relaxed by r²SCAN, with no search for reconstructions. The energies are single points with 24 k-points and 0.15 eV of smearing, extrapolated to none, each with a search for lower electronic states, which tries other magnetic orders in r²SCAN only. PBEsol and RPBE use r²SCAN's structures, scaled evenly to their own mean volume of the two leads."}, "checks_and_errors": {"resistance": "This method missed its lab check. On sharp joins of 27 pairs of elemental metals, the main method differed from the resistances measured in cold, mostly sputtered multilayers by a factor of 1.8 on average, with 16 too high, and several off by over threefold. A magnet counted by a quarter of the sum of its two spins' resistances. Without the 4 pairs that mix most in those samples the mean factor was 1.6. Where two pairs' measurements differ by over 75%, it ordered them rightly 83% of the time. Through a layer of h-BN it was many orders of magnitude under the one measurement, whose transferred sheet may not have been in clean contact. We found no usable measurement for a conducting liner, a residue or a compound's join. As a second code, SIESTA with TBtrans repeated 88 of our smaller junctions in PBEsol, on the same structures and by the same formula. Of those, 53 had a liner or residue, and 81 were drawn at random. It gave no result on 2 more. It hadn't finished 2 more. Our DFT code's whole resistance differed from SIESTA's by a median 1.9%, and by at most 17%.", "adhesion": "Works of adhesion missed our lab check, on 12 similar pairs, nearly all with Cu. Clean cells at 0 K differed from the measurements, most of which were made hot, by 99% of their size on average (10 too high).", "our_tests_of_these_stacks": "In 12 stacks, longer leads with refined k-points moved the resistance by under 4%, but by 9% through graphene. In eight, denser k-points moved the work by under 1%. Relaxing 4 Å more of each lead moved the work by up to 3%, and the resistance by up to 4% in six joins and by 5, 9 and 21% through three crystalline films. In 11 such stacks drawn at random, a search of twice the effort from another seed found a form over 0.01 J/m² lower once, by 0.08 J/m². The match matters more: Mo(001) | TiN(001) | Mo(001) had about three times the resistance and twice the adhesion with Mo[100] along TiN[110], atom for atom, as with their cube axes aligned, at 8:9 cells.", "limits": "The film has no vacancies or grain boundaries, and its atoms are at rest, so it lacks a real film's own resistivity, and its resistance needn't rise with its thickness. A real liner is often amorphous, off its formula or oxidised. A small repeat has no widely spaced misfit dislocations, and fixes the crystals' orientation and strain. The given work keeps TaN's Ta face ideal, both in the stack and bare, though the bare face is only a local minimum. "}, "layers_in_r²SCAN": {"lower Cu": {"crystal": "fcc", "surface_cells": 13, "principal_strains_in_the_plane_percent": [1.4, 1.4], "strain_along_the_normal_percent": -1.0}, "TaN": {"crystal": "rock salt", "surface_cells": 9, "principal_strains_in_the_plane_percent": [-0.9, -0.9], "height_from_its_lowest_atom_to_its_highest_A": 2.67, "mean_and_largest_distance_of_an_atom_from_its_crystal's_site_A": [0.06, 0.14], "least_angle_between_its_closest_rows_of_metal_atoms_and_those_of_the_crystal_below_deg": 14}, "upper Ru": {"crystal": "hcp", "surface_cells": 12, "principal_strains_in_the_plane_percent": [-1.3, -1.3], "strain_along_the_normal_percent": 0.7, "least_angle_between_its_closest_rows_of_metal_atoms_and_those_of_the_crystal_below_deg": 30}, "atoms_added_to_the_lower_and_the_upper_lead's_perfect_face": [0, 0]}, "resistance": {"by_method": {"r²SCAN": {"specific_resistance_fOhm_m2": 1.21, "conductance_per_fOhm_m2": 0.5134, "perfect_crystal's_ballistic_conductance_per_fOhm_m2": {"lower Cu": 1.11, "upper Ru": 1.73}, "percent_of_channels_reflected": {"lower Cu": 53.8, "upper Ru": 70.3}, "percent_that_must_reflect_for_want_of_a_channel_at_the_same_wavevector_of_this_cell": {"lower Cu": 0.0, "upper Ru": 36.0}, "change_in_the_resistance_on_every_other_k_point_percent": -0.5}, "PBEsol": {"specific_resistance_fOhm_m2": 1.22, "conductance_per_fOhm_m2": 0.5102, "perfect_crystal's_ballistic_conductance_per_fOhm_m2": {"lower Cu": 1.11, "upper Ru": 1.72}, "percent_of_channels_reflected": {"lower Cu": 54.0, "upper Ru": 70.3}, "percent_that_must_reflect_for_want_of_a_channel_at_the_same_wavevector_of_this_cell": {"lower Cu": 0.0, "upper Ru": 35.0}, "change_in_the_resistance_on_every_other_k_point_percent": 0.4}, "LAK": {"specific_resistance_fOhm_m2": 1.21, "conductance_per_fOhm_m2": 0.5145, "perfect_crystal's_ballistic_conductance_per_fOhm_m2": {"lower Cu": 1.11, "upper Ru": 1.74}, "percent_of_channels_reflected": {"lower Cu": 53.7, "upper Ru": 70.4}, "percent_that_must_reflect_for_want_of_a_channel_at_the_same_wavevector_of_this_cell": {"lower Cu": 0.0, "upper Ru": 36.0}, "change_in_the_resistance_on_every_other_k_point_percent": -0.7}}, "range_across_methods_as_percent_of_their_mean": 1.0, "what_it_adds_to_a_via_of_10_by_10_nm_in_r²SCAN_ohm": 12.1}, "adhesion": {"lower Cu | TaN": {"work_of_adhesion_J_m2": {"r²SCAN": 4.04, "PBEsol": 4.25, "RPBE": 3.29}, "work_functions_of_the_parted_faces_in_r²SCAN_eV": {"lower half": 4.78, "upper half": 5.04}}, "TaN | upper Ru": {"work_of_adhesion_J_m2": {"r²SCAN": 5.75, "PBEsol": 5.88, "RPBE": 4.92}, "work_functions_of_the_parted_faces_in_r²SCAN_eV": {"lower half": 5.0, "upper half": 5.01}}}, "other_low_forms": [{"r²SCAN_energy_over_the_given_form_J_m2": 0.013, "r²SCAN_specific_resistance_fOhm_m2": 1.21}], "with_copper_for_comparison": {"Cu(111) | 3 atomic planes of Ta-terminated rock-salt TaN(111) | Cu(111)": {"specific_resistance_fOhm_m2": {"r²SCAN": 0.995, "PBEsol": 1.0, "LAK": 0.983}, "work_of_adhesion_J_m2": {"r²SCAN": 4.01, "PBEsol": 4.2, "RPBE": 3.21}, "notes": ["These values are for the TaN's ideal Ta face. The lowest form that we found with N moved out from beneath such a face (1 N at the lower face, where each plane has 9 sites) is 0.08 J/m² higher in r²SCAN (2% of that interface's work)."]}}, "bonds_and_charges_in_r²SCAN": {"lower Cu | TaN": {"spacing_of_the_two_first_layers_A": 2.18, "their_ranges_of_heights_A": [0.48, 0.21], "pairs_of_the_two_materials": {"Cu-N": {"shortest_A": 3.36}, "Cu-Ta": {"shortest_A": 2.46, "within_3.32_A": {"per_nm2": 50.0, "mean_A": 2.82}}}, "atoms_at_the_interface": {"lower Cu": {"Cu": {"atoms": 13, "mean_bader_charge_e": -0.25}}, "TaN": {"Ta": {"atoms": 9, "mean_bader_charge_e": 1.3}}}}, "TaN | upper Ru": {"spacing_of_the_two_first_layers_A": 2.23, "their_ranges_of_heights_A": [0.03, 0.03], "pairs_of_the_two_materials": {"N-Ru": {"shortest_A": 3.57}, "Ta-Ru": {"shortest_A": 2.46, "within_3.48_A": {"per_nm2": 48.7, "mean_A": 2.91}}}, "atoms_at_the_interface": {"TaN": {"Ta": {"atoms": 9, "mean_bader_charge_e": 1.39}}, "upper Ru": {"Ru": {"atoms": 12, "mean_bader_charge_e": -0.35}}}}, "the leads' deeper relaxed planes": {"lower Cu": {"Cu": {"atoms": 26, "mean_bader_charge_e": 0.0}}, "upper Ru": {"Ru": {"atoms": 24, "mean_bader_charge_e": 0.0}}}, "net_bader_charge_e_per_nm2": {"lower Cu": -4.5, "TaN": 10.3, "upper Ru": -5.7}}, "notes": ["These values are for the TaN's ideal Ta face. The lowest form that we found with N moved out from beneath such a face (1 N at the lower face, where each plane has 9 sites) is 0.02 J/m² higher in r²SCAN (0.5% of that interface's work)."], "structure": {"about": "The relaxed slab. Its first 26 atoms and its next 24 are perfect crystal, which the lower and the upper lead continue.", "cell_A": [[9.2423, 0.0, 0.0], [-4.6212, 8.0041, 0.0], [0.0, 0.0, 37.0]], "atoms_A": [["Cu", 4.977, 4.105, 8.544], ["Cu", 4.266, 6.567, 8.544], ["Cu", 8.176, 1.026, 8.544], ["Cu", -1.777, 3.489, 8.544], ["Cu", -2.488, 5.952, 8.544], ["Cu", 1.422, 0.41, 8.544], ["Cu", 0.711, 2.873, 8.544], ["Cu", 0.0, 5.336, 8.544], ["Cu", -0.711, 7.799, 8.544], ["Cu", 3.199, 2.258, 8.544], ["Cu", 2.488, 4.72, 8.544], ["Cu", 1.777, 7.183, 8.544], ["Cu", 5.688, 1.642, 8.544], ["Cu", 3.91, 5.131, 6.5], ["Cu", 3.199, 7.594, 6.5], ["Cu", 7.109, 2.052, 6.5], ["Cu", 6.399, 4.515, 6.5], ["Cu", -3.555, 6.978, 6.5], ["Cu", 0.355, 1.437, 6.5], ["Cu", -0.355, 3.899, 6.5], ["Cu", -1.066, 6.362, 6.5], ["Cu", 2.844, 0.821, 6.5], ["Cu", 2.133, 3.284, 6.5], ["Cu", 1.422, 5.746, 6.5], ["Cu", 5.332, 0.205, 6.5], ["Cu", 4.621, 2.668, 6.5], ["Ru", 4.499, 1.323, 28.134], ["Ru", 2.188, 7.993, 28.134], ["Ru", 4.499, 6.659, 28.134], ["Ru", -2.433, 5.325, 28.134], ["Ru", -0.122, 3.991, 28.134], ["Ru", 2.188, 2.657, 28.134], ["Ru", -2.433, 7.993, 28.134], ["Ru", -0.122, 6.659, 28.134], ["Ru", 2.188, 5.325, 28.134], ["Ru", 4.499, 3.991, 28.134], ["Ru", 6.809, 2.657, 28.134], ["Ru", -0.122, 1.323, 28.134], ["Ru", 6.039, 1.323, 30.281], ["Ru", 3.728, 7.993, 30.281], ["Ru", -3.203, 6.659, 30.281], ["Ru", -0.893, 5.325, 30.281], ["Ru", 1.418, 3.991, 30.281], ["Ru", 3.728, 2.657, 30.281], ["Ru", -0.893, 7.993, 30.281], ["Ru", 1.418, 6.659, 30.281], ["Ru", 3.728, 5.325, 30.281], ["Ru", 6.039, 3.991, 30.281], ["Ru", -0.893, 2.657, 30.281], ["Ru", 1.418, 1.323, 30.281], ["Cu", 4.037, 6.979, 14.751], ["Cu", -0.824, 1.46, 14.695], ["Cu", -1.848, 3.704, 14.763], ["Cu", -2.989, 5.933, 14.704], ["Cu", 1.42, 0.381, 14.333], ["Cu", 1.192, 2.84, 14.763], ["Cu", 0.079, 5.144, 14.807], ["Cu", -0.956, 7.38, 14.757], ["Cu", 3.448, 1.818, 14.703], ["Cu", 2.591, 4.873, 14.81], ["Cu", 1.59, 7.219, 14.796], ["Cu", 5.904, 1.601, 14.775], ["Cu", 4.808, 3.939, 14.762], ["Cu", 7.105, 2.091, 12.638], ["Cu", 6.355, 4.488, 12.635], ["Cu", -3.616, 6.948, 12.5], ["Cu", 0.373, 1.487, 12.51], ["Cu", -0.314, 3.842, 12.706], ["Cu", -1.117, 6.246, 12.644], ["Cu", 2.881, 0.775, 12.508], ["Cu", 2.245, 3.296, 12.646], ["Cu", 1.417, 5.747, 12.699], ["Cu", 5.261, 0.192, 12.705], ["Cu", 4.651, 2.642, 12.639], ["Cu", 3.923, 5.19, 12.705], ["Cu", 3.126, 7.687, 12.64], ["Cu", 6.039, 3.071, 10.574], ["Cu", 5.322, 5.509, 10.56], ["Cu", 9.215, 0.0, 10.55], ["Cu", -0.73, 2.47, 10.565], ["Cu", -1.418, 4.893, 10.595], ["Cu", -2.128, 7.358, 10.551], ["Cu", 1.792, 1.859, 10.551], ["Cu", 1.068, 4.306, 10.623], ["Cu", 0.35, 6.761, 10.622], ["Cu", 4.284, 1.233, 10.563], ["Cu", 3.567, 3.707, 10.594], ["Cu", 2.835, 6.156, 10.621], ["Cu", 6.726, 0.615, 10.594], ["Ta", 1.415, 0.464, 16.793], ["Ta", 4.517, 0.47, 16.912], ["Ta", 7.558, 0.421, 16.9], ["Ta", 4.517, 5.71, 16.915], ["Ta", -1.637, 5.731, 16.909], ["Ta", 1.415, 5.785, 17.0], ["Ta", 2.989, 3.121, 16.905], ["Ta", 6.038, 3.114, 16.93], ["Ta", -0.186, 3.092, 16.911], ["N", -3.197, 6.69, 18.036], ["N", -0.144, 6.677, 18.221], ["N", 2.99, 6.659, 18.192], ["N", 4.507, 3.974, 18.264], ["N", -1.677, 3.992, 18.238], ["N", 1.406, 3.956, 18.071], ["N", 2.938, 1.319, 18.167], ["N", 6.054, 1.332, 18.122], ["N", -0.112, 1.309, 18.192], ["Ta", 4.546, 7.515, 19.436], ["Ta", -1.72, 7.536, 19.437], ["Ta", 1.428, 7.595, 19.464], ["Ta", 2.907, 4.862, 19.465], ["Ta", 6.051, 4.949, 19.461], ["Ta", -0.077, 4.847, 19.468], ["Ta", 1.424, 2.259, 19.444], ["Ta", 4.528, 2.163, 19.462], ["Ta", 7.541, 2.184, 19.466], ["Ru", 6.042, 1.321, 21.694], ["Ru", 8.258, 0.069, 21.671], ["Ru", -3.201, 6.66, 21.694], ["Ru", -0.985, 5.404, 21.689], ["Ru", 1.422, 3.991, 21.699], ["Ru", 3.632, 2.738, 21.684], ["Ru", 3.847, 0.033, 21.67], ["Ru", 1.399, 6.536, 21.686], ["Ru", 3.849, 5.369, 21.687], ["Ru", 6.022, 3.873, 21.683], ["Ru", -0.766, 2.703, 21.679], ["Ru", 1.402, 1.2, 21.68], ["Ru", 4.5, 1.352, 23.864], ["Ru", 2.17, 7.976, 23.862], ["Ru", 4.5, 6.691, 23.863], ["Ru", -2.454, 5.306, 23.865], ["Ru", -0.122, 4.023, 23.866], ["Ru", 2.167, 2.637, 23.865], ["Ru", -2.397, 7.981, 23.862], ["Ru", -0.118, 6.661, 23.851], ["Ru", 2.223, 5.313, 23.865], ["Ru", 4.504, 3.991, 23.849], ["Ru", 6.843, 2.645, 23.864], ["Ru", -0.117, 1.321, 23.847], ["Ru", 6.043, 1.323, 25.986], ["Ru", 8.345, -0.007, 25.999], ["Ru", -3.2, 6.659, 25.986], ["Ru", -0.897, 5.33, 25.999], ["Ru", 1.421, 3.991, 25.988], ["Ru", 3.725, 2.662, 25.998], ["Ru", 3.739, -0.006, 25.999], ["Ru", 1.421, 6.652, 25.998], ["Ru", 3.739, 5.329, 25.999], ["Ru", 6.042, 3.984, 25.998], ["Ru", -0.883, 2.66, 25.998], ["Ru", 1.42, 1.316, 25.999]]}, "forms_with_N_moved_into_an_interface": {"method": "A separate search moved N from the plane just beneath either Ta face into the interface, and left vacancies. An N counts as moved if it ends beyond the outer Ta plane's mean height. In 270 relaxations, the learned potentials PET-MAD-XS and PET-MAD varied how many moved, their places and the crystals' translation. r²SCAN relaxed their lowest form for 2 counts of moved N. The share between the two faces is the potentials' choice, and an energy covers both. N wasn't taken from deeper planes or dissolved in a neighbour, so a lower form may well exist, and no barrier was calculated. The single points, transmissions and partings are made as for the given form, and the last two only where this one is lower.", "r²SCAN_energy_over_the_lowest_ideal_form_on_the_relaxations'_k_points_J_m2": {"1 N at the lower face and 0 at the upper": 0.02, "2 N at the lower face and 0 at the upper": 0.05}, "the_lowest": {"form": "At lower Cu | TaN, 1 N, for a plane's 9, lies 1.0 Å beyond the mean height of the TaN's outer Ta plane, and 2.0 Å from the nearest atom (Cu) of the other material.", "single_point_energy_over_the_given_form_J_m2": {"r²SCAN": 0.02, "PBEsol": 0.06, "RPBE": 0.03}}}, "run_times": ["r²SCAN relaxation of a bulk crystal, in our DFT code, 3 runs (1 to 2 atoms): 4 to 8 s each on 8 vCPUs (AMD EPYC).", "r²SCAN relaxation of the bulk crystals on their common plane lattice, in our DFT code (2 atoms): 28 s on 16 vCPUs (Intel Xeon 6975P-C).", "search for the stack's forms with the learned potentials PET-MAD-XS and PET-MAD, 2 runs (152 atoms): 639 to 900 s each on 16 vCPUs (Intel Xeon).", "r²SCAN relaxation of the stack, in our DFT code, 8 runs (150 to 152 atoms): 43 to 81 s each on one H100.", "r²SCAN single point of a strained bulk crystal, in our DFT code (1 atoms): 19 s on 16 vCPUs (AMD EPYC).", "r²SCAN single point, in our DFT code, 5 runs (87 to 152 atoms): 60 to 128 s each on one H100.", "r²SCAN relaxation of one of the parted halves, in our DFT code, 4 runs (60 to 92 atoms): 167 to 400 s each on 16 vCPUs (AMD EPYC, Intel Xeon, Intel Xeon Platinum 8488C).", "r²SCAN single point, in our DFT code, 2 runs (60 to 65 atoms): 652 to 1,972 s each on 16 vCPUs (AMD EPYC, Intel Xeon 6975P-C).", "PBEsol relaxation of a bulk crystal, in our DFT code, 2 runs (1 to 2 atoms): 6 to 10 s each on 8 vCPUs (AMD EPYC).", "PBEsol single point, in our DFT code, 2 runs (60 to 65 atoms): 356 to 1,087 s each on 16 vCPUs (AMD EPYC, Intel Xeon).", "RPBE relaxation of a bulk crystal, in our DFT code, 2 runs (1 to 2 atoms): 6 to 10 s each on 8 vCPUs (AMD EPYC).", "RPBE single point, in our DFT code, 2 runs (60 to 65 atoms): 397 to 647 s each on 16 vCPUs (AMD EPYC 9R45, Intel Xeon).", "r²SCAN single point, in our DFT code, in which at least one calculation stopped for want of memory, 2 runs: 777 to 830 s each on 16 vCPUs (Intel Xeon 6975P-C).", "PBEsol single point, in our DFT code, in which at least one calculation stopped for want of memory, 2 runs: 312 to 513 s each on 16 vCPUs (AMD EPYC 9755, Intel Xeon 6975P-C).", "PBEsol single point, in our DFT code, 4 runs (87 to 152 atoms): 33 to 66 s each on one H100.", "RPBE single point, in our DFT code, in which at least one calculation stopped for want of memory, 2 runs: 299 to 754 s each on 16 vCPUs (AMD EPYC, Intel Xeon).", "RPBE single point, in our DFT code, 4 runs (87 to 152 atoms): 37 to 68 s each on one H100.", "r²SCAN transmission in our DFT code, 2 runs (289 atoms): 208 to 217 s each on one H100.", "PBEsol transmission in our DFT code (289 atoms): 197 s on one H100.", "LAK transmission in our DFT code (289 atoms): 262 s on one H100.", "search for forms with N moved into an interface with the learned potentials PET-MAD-XS and PET-MAD (152 atoms): 406 s on 16 vCPUs (Intel Xeon)."]}